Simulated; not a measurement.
{"formula": "La6RuRhPt2", "space_group": "R3", "property": "orbital make-up of the electronic states", "method": {"name": "r²SCAN, with Löwdin's projections of the states", "program": "our DFT code", "known_error": "In our tests on 61 crystals, our DFT code and VASP agreed within 0.05 eV on a centre and 1 point on a share nine times in ten, but another choice of orbitals often changes a share by 10 to 60% of itself, and typically moves a centre by 0.1 eV, or by 0.3 for an early metal's d and 0.7 for a metal's p."}, "notes": ["Our DFT code projects the states on free atoms' orbitals, made orthogonal by Löwdin's method, and our own script averages over energy, so counts and shares are approximate.", "A shell's centre is the mean energy of the middle 80% of its filled states, over all its element's atoms, and its marks are the means around their 10% and 90% points. Its count includes its share of the bonds, so a formally empty shell has one too.", "Energies are from the Fermi level, and states are counted down to −12 eV, or −17 for La 5d. A shell may have gaps between its marks, so its centre is a mean and needn't be a level. Weight in a distant band can pull a mark far out, and the centre too.", "Densities of states are of both spins, and are converged to about 5%, except beside narrow peaks and in dips. Those at the Fermi level are averaged over about 0.1 eV, so beside a steep edge they take in its tail.", "The rest of the states lies in shells that aren't named, such as most elements' outer s, or in no orbital, as between the atoms. Most metals' empty p shells aren't projected on, so their neighbours' counts and shares take in part of that weight.", "The d shell of La is wide enough to take in part of the neighbours' states, so its weight in the filled states and at the Fermi level can be too high.", "The f shell of La is empty in the free atom, so its count is mixed in from other states, and its weight in the filled states and at the Fermi level depends much on the projection.", "These states are calculated without spin–orbit coupling, which would split Pt 5d."], "values": {"filled_shells": {"La 5d": {"electrons_per_atom": 2.0, "centre_eV": -2.17, "lower_mark_eV": -4.2, "upper_mark_eV": -0.4}, "La 4f": {"electrons_per_atom": 0.2, "centre_eV": -2.17, "lower_mark_eV": -4.0, "upper_mark_eV": -0.4}, "Ru 4d": {"electrons_per_atom": 7.5, "centre_eV": -1.95, "lower_mark_eV": -2.7, "upper_mark_eV": -1.4}, "Rh 4d": {"electrons_per_atom": 8.4, "centre_eV": -2.57, "lower_mark_eV": -3.1, "upper_mark_eV": -1.9}, "Pt 5d": {"electrons_per_atom": 8.9, "centre_eV": -3.89, "lower_mark_eV": -4.2, "upper_mark_eV": -3.1}}, "states_at_the_fermi_level_per_eV_per_atom": 0.69, "mean_states_per_eV_per_atom_in_ranges_from_the_fermi_level": {"−1.5 to 0 eV": 0.55, "−0.3 to 0 eV": 0.46, "0 to 0.3 eV": 0.86, "0 to 1.5 eV": 1.26}, "shares_at_the_fermi_level_percent": {"La 5d": 62, "La 4f": 7, "Ru 4d": 3, "Pt 5d": 3, "Rh 4d": 2, "the rest": 23}, "states_at_the_fermi_level_per_eV_per_atom_of_its_element": {"La 5d": 0.71, "La 4f": 0.078, "Ru 4d": 0.22, "Rh 4d": 0.16, "Pt 5d": 0.094}}, "structure": {"cell": {"a": 7.253, "c": 20.04}, "sites": [["La", "9b", -0.0046, 0.3204, 0], ["La", "9b", 0.01, 0.6756, 0.1648], ["Ru", "3a", 0, 0, 0.0822], ["Rh", "3a", 0, 0, 0.5846], ["Pt", "3a", 0, 0, 0.2504], ["Pt", "3a", 0, 0, 0.75]], "relaxed_in": "r²SCAN", "starting_structure": "a calculated one from the Alexandria database"}, "ground_state": {"method": "r²SCAN", "program": "our DFT code", "energy_above_hull_meV_per_atom": 56, "magnetic_order": "none"}, "notes_on_the_results": {"notes": ["Within 1.5 eV of the Fermi level the density of states, per eV and atom and averaged over about 0.1 eV, is highest (1.93) at +1.05 eV. It stays above half of that from +0.58 to +1.33 eV. Within 1.5 eV of the Fermi level it is lowest (0.41) at −0.15 eV."]}, "run_times": {"this_property": ["Our DFT code, r²SCAN single point with density of states (10 atoms, 6×6×6 k-mesh, 11×11×11 k-mesh for the density of states): 78 s on 16 vCPUs (AMD EPYC)."]}}